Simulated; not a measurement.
{"formula": "Nb2AlC", "space_group": "P6_3/mmc", "property": "relaxed structure and ground state", "method": {"name": "vdW-DF-cx", "program": "VASP 6.6.1", "in_general": "The crystal is relaxed with density functional theory in VASP, a plane-wave PAW code, using vdW-DF-cx, a nonlocal van der Waals functional, with spin. DFT starts from a learned potential's guess (PET-MAD or PET-OMat) where that lies near the starting structure, and from the starting structure too where the guess goes far. A few collinear magnetic orders are tried wherever a moment survives, and the relaxation keeps the starting symmetry unless such an order lowers it. All this is at 0 K, for perfectly ordered crystals, without zero-point energy, spin–orbit coupling or a Hubbard U. VASP gives the energies, forces and stresses, and our own optimiser moves the atoms and the cell, with the stress corrected for the finite cutoff."}, "values": {"volume_Å3_per_atom": 14.41, "density_g_per_cm3": 6.48, "formation_energy_eV_per_atom": -0.587, "band_gap_eV": 0.0, "magnetic_order": "none"}, "structure": {"cell": {"a": 3.095, "c": 13.89}, "sites": [["Nb", "4f", "1/3", "2/3", 0.5894], ["Al", "2c", "1/3", "2/3", 0.25], ["C", "2a", 0, 0, 0]], "relaxed_in": "vdW-DF-cx", "starting_structure": "a calculated one from the Materials Project", "before_relaxation": {"space_group": "P6_3/mmc", "cell": {"a": 3.123, "c": 13.938}, "sites": [["Nb", "4f", "1/3", "2/3", 0.5897], ["Al", "2c", "1/3", "2/3", 0.25], ["C", "2a", 0, 0, 0]]}}, "notes_on_the_results": {"notes": ["Relaxed Nb₂AlC: space group P6_3/mmc, 8 atoms in the primitive cell, 14.41 Å³ per atom, 6.48 g/cm³", "Neighbours: Nb has 3 C at 2.18 Å, 3 Al at 2.86 Å and 9 Nb (3 at 3.06 and 6 at 3.10 Å). Al has 6 Nb at 2.86 Å and 6 Al at 3.10 Å [anticuboctahedron]. C has 6 Nb at 2.18 Å [CNb₆ octahedron].", "Formation energy: −0.587 eV per atom, from bcc Nb (space group Im-3m), fcc Al (space group Fm-3m) and graphite (space group P6_3/mmc).", "Magnetism: no moments. No lower state came from starting with parallel spins.", "Band gap (vdW-DF-cx): none, so it is a metal. The density of states at the Fermi level, averaged over about 0.1 eV, is 0.42 per eV per atom."]}, "run_times": {"this_calculation": ["VASP, vdW-DF-cx single point, 4 runs (8 atoms): from 38 s (300 k-points, light settings) to 2.5 min (72 k-points, spin-polarised, light settings) on 16 vCPUs, summing to 5.0 min.", "The learned potential PET-OMat, finite-difference Hessian to precondition DFT's relaxation, 2 runs (8 atoms): 11 to 13 s each on 4 vCPUs (AMD EPYC).", "VASP, vdW-DF-cx relaxation, 2 runs (8 atoms): 2.3 min (300 k-points, 4 steps) and 2.5 min (507 k-points, 3 steps) on 16 vCPUs (Intel Xeon).", "VASP, vdW-DF-cx single point with band energies (8 atoms, 507 k-points, bands at 114 k-points): 2.0 min on 16 vCPUs (AMD EPYC).", "Together these used 3.2 vCPU-hours."]}}